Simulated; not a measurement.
{"formula": "Ni4Pt2O9", "space_group": "P-3c1", "property": "magnetic ground state among collinear orders", "method": {"name": "r²SCAN+U (U = 2.4 eV on Ni)", "program": "dft", "known_error": "On oxides and halides with a U in our tests, it told rightly whether a magnet has a net moment or is an antiferromagnet in 158 of 184, missed measured ordered moments by 0.3 μB on average, and gave an order to 10 of 11 that really have none. Its competing phases and elements may have used any of our builds. Put on one zero, their energies agreed within 0.13 meV per atom in nine of ten, but about one magnetic run in fifty ended in another state."}, "notes": ["The moments are spins alone, and a site's is that within a sphere whose radius is about 0.4 of its atom's shortest bond.", "A label such as Ni1 counts that element's sites, in the structure's order.", "The values with spin–orbit coupling rest on a further run, with no atom moved and the spins started along c. All the others leave it out.", "The polarisation is averaged over about 0.1 eV."], "caution": "Some of these results are doubtful; see the notes after them.", "values": {"magnetic_order": "ferromagnetic", "kind_of_order_is_decided_in_this_method": true, "net_moment_μB_per_formula_unit": 6.0, "magnetisation_T": 0.46, "site_moments_μB": {"Ni1": 1.42, "Ni2": 1.61, "Pt": -0.09, "O1": 0.05}, "spin_polarisation_at_fermi_level_percent": 100, "whole_band_gap_of_the_insulating_spin_eV": 2.46, "with_spin_orbit": {"sizes_of_spin_moments_μB": {"Ni": {"from": 1.43, "to": 1.61}}, "net_spin_moment_μB_per_formula_unit": 6.04}, "without_it_on_the_same_k_points": {"sizes_of_spin_moments_μB": {"Ni": {"from": 1.42, "to": 1.61}}, "net_spin_moment_μB_per_formula_unit": 6.0}, "list_of_orders": [{"order": "parallel spins", "energy_meV_per_magnetic_atom": 0}, {"order": "spins opposed in none of the Ni1–Ni2 pairs at 2.68 Å, none of the Ni1–Ni1 pairs at 2.94 Å, all of the Ni2–Ni2 pairs at 3.46 Å and none of the Ni1–Ni2 pairs at 3.72 Å", "energy_meV_per_magnetic_atom": 8.8}, {"order": "spins opposed in all of the Ni1–Ni2 pairs at 2.68 Å, none of the Ni1–Ni1 pairs at 2.94 Å, all of the Ni2–Ni2 pairs at 3.46 Å and all of the Ni1–Ni2 pairs at 3.72 Å", "energy_meV_per_magnetic_atom": 32}]}, "structure": {"cell": {"a": 5.051, "c": 13.697}, "sites": [["Ni", "4d", "1/3", "2/3", 0.0136], ["Ni", "4d", "1/3", "2/3", 0.3179], ["Pt", "4c", 0, 0, 0.1489], ["O", "6f", 0.2983, 0, 0.25], ["O", "12g", 0.0241, 0.3609, 0.9179]], "relaxed_in": "r²SCAN+U (U = 2.4 eV on Ni)", "starting_structure": "a calculated one from the Alexandria database"}, "ground_state": {"method": "r²SCAN+U", "program": "dft", "energy_above_hull_meV_per_atom": 33}, "notes_on_the_results": {"notes": ["By their coarse meshes of k-points, the list's energies can be several meV off.", "This is the lowest state found from 15 collinear starts. The list's distances and energies, per Ni, are from rougher runs with fewer k-points, on the structure relaxed from parallel spins. With the two compared states relaxed and with the full k-points, the best other state lies 8.5 meV per Ni higher. The list leaves out further states, from +33 up.", "The Ni ions lie on a symmetry axis and, by a rough count from the net moment, may have their d level partly filled, and no run started from a Jahn–Teller distortion that alternates from ion to ion. So r²SCAN+U could have missed a gap that needs such a distortion, or an order of the orbitals or charges.", "The electrons with a U may settle in several states, and this is the lowest that a search found in this cell.", "The ground state's Fermi level lies about 0.5 eV below a gap of about 1.4 eV, with 4 holes between them for every 30 atoms. It is a half-metal, with its gap in the minority spin.", "The crystal comes out as a metal with its U, which suits insulators: a U favours moments, and an order of charges or orbitals that would open a gap can be missed."]}}